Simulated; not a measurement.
{"material": "amorphous SiO₂/largely crystalline HfO₂ with an oxide layer of 75% Al and 25% Sr", "family": "dipole layers between amorphous silica and largely crystalline hafnia", "design": {"dopant": "Al", "codopant": "Sr", "share": 25}, "added_cations_1e14_per_cm2": {"Al": 5.44, "Sr": 1.81}, "method": "Learned potentials made this structure. NEP89 quenched the two films, and PET-MAD relaxed them, and then, with every mass set to 25 u, melted the middle of the stack at 5000 K, held it at 3200 K for 4.5 ps, cooled it to 1400 K in 9 ps and then to 100 K, and relaxed it. r²SCAN at 500 eV (PAW, Γ point, dipole correction) then relaxed it for up to 12 steps, towards 0.12 eV/Å. Atoms tagged 0 stayed where the potentials put them, and those tagged 2 moved as one body. The undoped stacks' and crystalline oxides' values were calculated beforehand in the DFT code, with the same PAW files. A threshold shift is the vacuum step of a blank, which is the same stack with a layer of HfO₂, less this stack's.", "check_against_measurements": "This method missed its check: for six elements, differences between mean shifts were 0.32 V off, where 0.25 was allowed and predicting no change gives 0.44. That supports a large change's direction, and not its size. The other quantities are unchecked. Measured with Al alone, in other stacks: +40 mV for each 10¹⁴/cm² (Suarez-Segovia et al., IEEE Electron Device Letters), and +0.12 V for 0.56 nm of its oxide (Zheng et al., IEEE Transactions on Electron Devices, 2022). Measured with Sr alone, in other stacks: the most negative of five caps of unknown dose (Kirsch et al., Applied Physics Letters, 2008), whose shifts were 0.25 to 0.6 V in size (Sivasubramani et al., VLSI Symposium 2007).", "limits": "There is no silicon channel, gate metal or fixed charge, and the layer was put at the interface by hand. The potentials have no explicit long-range electrostatics. PET-MAD's energies favour large dipoles more than r²SCAN's do, so it probably exaggerates differences between layers. The slab's free faces can set its gap. The melt's height is fixed by an assumed volume for each oxide, which the added thickness mostly repeats.", "note": "This is one small glass. Its step scatters from glass to glass by 0.6 to 1.2 V, depending on the layer, so only the mean of many is a prediction. A state's shares are as the DFT code divides it among the atoms, and another division would give other shares.", "zero_of_the_shifts": "The blank only adds HfO₂ to HfO₂, which should shift nothing, yet its vacuum step lies 0.26 ± 0.05 V from that of the stack with no layer, for an unknown cause. So the zero of these shifts is unsure by about that much, and those from the blank were mostly more negative than the measured ones. This layer's mean shift is negative from the blank and positive from the stack with no layer, so the calculation doesn't show which way it moves a threshold.", "threshold_shift_of_all_cells_V": {"mean": -0.218, "standard_error": 0.081, "cells": 128, "mean_from_the_stack_with_no_layer": 0.046}, "r2SCAN": {"vacuum_step_hafnia_less_silica_eV": -1.103, "slab_gap_eV": 4.391, "highest_filled_state_shares": {"O": 0.95, "Si": 0.0, "Hf": 0.05, "Sr": 0.0, "Al": 0.0}, "lowest_empty_state_shares": {"O": 0.41, "Si": 0.0, "Hf": 0.58, "Sr": 0.0, "Al": 0.0}, "threshold_shift_V": -0.422, "largest_force_left_eV_per_angstrom": 0.09, "dopants": {"Al": {"effective_coordination_number": 4.08, "oxygen_bond_angstrom": 1.775, "share_of_its_oxygens_on_Si": 0.25, "share_of_its_oxygens_on_Hf": 0.7}, "Sr": {"effective_coordination_number": 5.44, "oxygen_bond_angstrom": 2.569, "share_of_its_oxygens_on_Si": 0.73, "share_of_its_oxygens_on_Hf": 0.36}}, "Si_O_Si_bridges": 43, "oxygens_on_one_Si": 11, "O_O_bonds": 0}, "structure_from_the_learned_potentials": {"cell_angstrom": [10.5, 10.5, 29.0], "elements": "O Si Si O O O Si O O O O Si O Si Si O Si Si O O O Si Si O O O O O O O O O Si O O O Si Si O O O Si O O O O Si O Si O Si O O O O Si O O Si Si O O Si Si O O Si O Si O O O Hf O O Hf O O Hf O O O Hf Hf Hf O O Hf O O Hf O O Hf O O O Hf O O O O O O Hf Hf O O O O O O O O O O O Hf Hf O O O O O O Hf Hf O O Hf O O Hf Hf Hf O O O O Hf O Hf Hf Hf Sr Al O O O Al Sr O Al Al O Al O O O Al O O O", "tags": "1101111001111010111110111011011110010100000000110000011001111100100100001221221122211221221112221111111221112112122212211121221222112222211112211111111111111111111", "positions_angstrom": [[1.356, 2.374, 9.715], [1.743, 7.972, 9.529], [0.545, 3.571, 9.003], [0.395, 2.431, 12.212], [0.112, 4.694, 10.111], [8.327, 3.016, 12.075], [4.539, 1.784, 11.495], [4.433, 6.752, 5.416], [5.133, 9.379, 5.912], [7.204, 10.227, 10.059], [4.865, 5.532, 9.644], [10.112, 6.135, 10.712], [7.84, 3.222, 16.522], [8.955, 9.348, 7.053], [8.488, 0.478, 14.354], [5.259, 4.156, 5.472], [4.167, 8.344, 13.93], [9.281, 1.729, 12.296], [2.969, 8.811, 12.915], [5.714, 2.543, 12.272], [9.924, 6.022, 12.278], [8.358, 6.497, 8.306], [2.942, 9.79, 11.639], [6.58, 4.956, 12.591], [3.072, 2.489, 11.701], [4.256, 7.725, 7.854], [8.741, 6.514, 9.881], [5.277, 9.533, 14.128], [6.817, 6.023, 8.23], [6.956, 8.348, 16.246], [9.624, 1.62, 14.065], [7.252, 0.76, 15.364], [6.237, 0.888, 9.278], [9.848, 2.943, 8.029], [9.446, 10.3, 8.267], [8.102, 0.477, 12.739], [4.066, 5.213, 5.85], [1.588, 1.911, 11.251], [5.896, 3.523, 7.882], [5.955, 1.586, 5.957], [10.474, 4.151, 5.739], [6.244, 3.152, 6.336], [1.408, 8.662, 8.09], [2.59, 8.597, 5.849], [10.284, 9.016, 6.127], [8.441, 7.936, 7.626], [6.867, 3.651, 11.788], [10.436, 3.436, 16.778], [6.064, 0.06, 6.57], [7.864, 3.404, 6.15], [1.165, 8.214, 6.557], [2.559, 4.74, 5.402], [1.379, 4.453, 7.906], [7.604, 1.663, 8.808], [1.694, 0.316, 11.544], [1.242, 4.994, 6.354], [0.971, 6.608, 6.385], [2.478, 6.544, 9.37], [9.049, 4.25, 16.356], [8.618, 0.545, 9.476], [5.094, 1.761, 9.978], [6.872, 4.021, 10.192], [9.262, 3.897, 6.814], [3.867, 6.323, 8.643], [2.808, 8.926, 10.29], [5.434, 0.229, 8.07], [4.122, 8.143, 6.255], [0.468, 7.522, 10.41], [6.134, 4.733, 8.944], [9.126, 5.378, 7.456], [7.634, 10.082, 6.413], [3.843, 5.244, 7.449], [7.163, 2.261, 18.089], [5.552, 7.68, 21.781], [5.551, 10.403, 21.587], [0.561, 2.302, 18.322], [9.052, 7.679, 21.779], [7.304, 5.193, 23.542], [7.526, 7.459, 17.924], [3.822, 0.968, 19.713], [9.054, 10.402, 21.588], [0.301, 2.752, 23.592], [9.052, 3.9, 23.169], [8.922, 4.983, 19.527], [1.95, 6.745, 15.933], [3.801, 5.194, 23.542], [9.05, 2.428, 21.779], [4.221, 4.48, 16.313], [3.801, 8.002, 23.594], [7.301, 2.752, 23.598], [9.12, 10.396, 19.518], [9.157, 1.277, 18.072], [9.516, 8.103, 17.398], [9.053, 9.149, 23.171], [0.302, 8.001, 23.594], [0.302, 10.444, 23.545], [3.411, 8.077, 15.358], [1.921, 5.098, 19.313], [5.833, 0.569, 17.854], [3.261, 2.68, 15.995], [3.941, 10.496, 16.45], [1.016, 9.293, 15.774], [0.294, 9.106, 19.487], [0.301, 5.194, 23.542], [2.052, 3.899, 23.169], [5.911, 9.945, 15.976], [0.429, 1.077, 19.982], [3.598, 6.077, 17.386], [7.302, 10.442, 23.544], [3.829, 8.946, 19.85], [2.554, 5.134, 15.113], [9.053, 5.153, 21.585], [2.456, 3.288, 18.492], [2.052, 10.402, 21.587], [5.552, 5.154, 21.586], [5.552, 2.428, 21.782], [7.638, 9.092, 19.125], [5.552, 3.9, 23.169], [7.301, 6.564, 22.069], [7.602, 6.482, 19.766], [1.074, 6.164, 17.679], [0.237, 6.429, 19.912], [2.052, 2.428, 21.78], [9.501, 1.01, 10.731], [3.802, 2.752, 23.595], [3.801, 1.313, 22.07], [3.846, 1.731, 17.683], [7.302, 8.001, 23.596], [2.051, 5.153, 21.586], [2.052, 9.149, 23.17], [0.182, 3.861, 19.52], [2.337, 8.426, 17.944], [0.301, 6.564, 22.068], [5.553, 9.15, 23.171], [0.3, 1.313, 22.069], [2.051, 7.68, 21.778], [3.802, 10.443, 23.546], [1.886, 0.633, 17.789], [0.076, 7.017, 14.96], [2.16, 10.04, 19.583], [5.517, 8.072, 18.348], [7.301, 1.314, 22.071], [3.801, 6.564, 22.068], [5.672, 9.875, 19.546], [1.137, 3.137, 14.582], [9.37, 6.145, 13.919], [3.436, 6.311, 19.911], [8.692, 5.492, 17.45], [5.269, 3.175, 17.674], [6.28, 5.998, 13.91], [7.149, 8.73, 12.446], [4.312, 0.18, 11.77], [9.978, 8.545, 15.686], [0.375, 7.614, 18.527], [7.27, 0.93, 19.957], [3.871, 7.461, 18.638], [8.986, 9.483, 14.639], [5.666, 5.185, 15.31], [5.063, 7.163, 13.315], [2.42, 9.68, 16.603], [9.376, 4.65, 14.832], [7.804, 6.9, 13.932], [7.672, 3.542, 19.429]]}, "structure_after_r2SCAN": {"cell_angstrom": [10.5, 10.5, 29.0], "elements": "O Si Si O O O Si O O O O Si O Si Si O Si Si O O O Si Si O O O O O O O O O Si O O O Si Si O O O Si O O O O Si O Si O Si O O O O Si O O Si Si O O Si Si O O Si O Si O O O Hf O O Hf O O Hf O O O Hf Hf Hf O O Hf O O Hf O O Hf O O O Hf O O O O O O Hf Hf O O O O O O O O O O O Hf Hf O O O O O O Hf Hf O O Hf O O Hf Hf Hf O O O O Hf O Hf Hf Hf Sr Al O O O Al Sr O Al Al O Al O O O Al O O O", "tags": "1101111001111010111110111011011110010100000000110000011001111100100100001221221122211221221112221111111221112112122212211121221222112222211112211111111111111111111", "positions_angstrom": [[1.389, 2.39, 9.689], [1.743, 7.983, 9.53], [0.545, 3.571, 9.003], [0.424, 2.552, 12.179], [0.121, 4.691, 10.112], [8.348, 3.202, 12.078], [4.56, 1.856, 11.444], [4.433, 6.752, 5.416], [5.133, 9.379, 5.912], [7.224, 10.346, 10.062], [4.864, 5.533, 9.642], [10.119, 6.135, 10.707], [7.729, 3.506, 16.524], [8.955, 9.348, 7.053], [8.478, 0.734, 14.349], [5.259, 4.156, 5.472], [4.179, 8.562, 13.917], [9.297, 1.907, 12.27], [2.933, 8.96, 12.93], [5.738, 2.595, 12.239], [9.977, 6.028, 12.282], [8.358, 6.497, 8.306], [2.921, 9.873, 11.613], [6.49, 5.064, 12.572], [3.1, 2.563, 11.657], [4.256, 7.725, 7.854], [8.754, 6.507, 9.874], [5.234, 9.805, 14.066], [6.817, 6.023, 8.23], [6.852, 8.649, 16.205], [9.6, 1.887, 14.061], [7.177, 1.017, 15.273], [6.247, 0.957, 9.235], [9.848, 2.943, 8.029], [9.446, 10.3, 8.267], [8.161, 0.653, 12.714], [4.066, 5.213, 5.85], [1.61, 1.987, 11.241], [5.896, 3.523, 7.882], [5.955, 1.586, 5.957], [10.474, 4.151, 5.739], [6.244, 3.152, 6.336], [1.408, 8.662, 8.09], [2.59, 8.597, 5.849], [10.284, 9.016, 6.127], [8.441, 7.936, 7.626], [6.86, 3.758, 11.797], [10.337, 3.768, 16.732], [6.064, 0.06, 6.57], [7.864, 3.404, 6.15], [1.165, 8.214, 6.557], [2.559, 4.74, 5.402], [1.379, 4.453, 7.906], [7.605, 1.699, 8.693], [1.679, 0.4, 11.543], [1.242, 4.994, 6.354], [0.971, 6.608, 6.385], [2.49, 6.561, 9.38], [8.924, 4.547, 16.336], [8.635, 0.642, 9.431], [5.115, 1.85, 9.926], [6.884, 4.048, 10.187], [9.262, 3.897, 6.814], [3.867, 6.323, 8.643], [2.774, 8.969, 10.294], [5.434, 0.229, 8.07], [4.122, 8.143, 6.255], [0.47, 7.521, 10.397], [6.134, 4.733, 8.944], [9.126, 5.378, 7.456], [7.634, 10.082, 6.413], [3.843, 5.244, 7.449], [7.035, 2.586, 18.095], [5.446, 8.011, 21.757], [5.445, 10.734, 21.563], [0.444, 2.636, 18.286], [8.946, 8.01, 21.755], [7.198, 5.525, 23.518], [7.418, 7.801, 17.909], [3.716, 1.282, 19.64], [8.948, 10.734, 21.564], [0.195, 3.084, 23.568], [8.946, 4.232, 23.145], [8.797, 5.303, 19.508], [1.938, 7.126, 15.931], [3.695, 5.525, 23.518], [8.944, 2.76, 21.755], [4.168, 4.854, 16.235], [3.695, 8.333, 23.57], [7.195, 3.083, 23.574], [9.032, 10.733, 19.499], [9.05, 1.618, 18.063], [9.429, 8.378, 17.369], [8.947, 9.481, 23.147], [0.196, 8.333, 23.57], [0.197, 10.776, 23.521], [3.521, 8.315, 15.375], [1.816, 5.412, 19.314], [5.732, 0.892, 17.796], [3.149, 3.066, 15.946], [3.825, 10.856, 16.349], [1.073, 9.299, 15.769], [0.201, 9.437, 19.424], [0.195, 5.526, 23.518], [1.946, 4.231, 23.145], [5.814, 10.25, 15.929], [0.338, 1.408, 19.955], [3.575, 6.417, 17.356], [7.196, 10.774, 23.52], [3.75, 9.268, 19.896], [2.528, 5.521, 15.052], [8.948, 5.485, 21.561], [2.337, 3.596, 18.485], [1.947, 10.734, 21.563], [5.446, 5.485, 21.562], [5.446, 2.76, 21.758], [7.557, 9.436, 19.08], [5.446, 4.232, 23.145], [7.195, 6.896, 22.045], [7.494, 6.819, 19.738], [1.049, 6.519, 17.675], [0.13, 6.751, 19.891], [1.946, 2.759, 21.756], [9.487, 1.198, 10.669], [3.696, 3.084, 23.571], [3.696, 1.645, 22.046], [3.729, 2.098, 17.601], [7.196, 8.333, 23.572], [1.945, 5.485, 21.562], [1.946, 9.481, 23.146], [0.055, 4.189, 19.475], [2.329, 8.785, 17.956], [0.195, 6.895, 22.044], [5.447, 9.481, 23.147], [0.194, 1.645, 22.045], [1.946, 8.011, 21.754], [3.696, 10.775, 23.522], [1.752, 0.944, 17.719], [-0.003, 7.213, 14.919], [2.086, 10.362, 19.564], [5.425, 8.429, 18.338], [7.195, 1.645, 22.047], [3.695, 6.896, 22.044], [5.564, 10.224, 19.515], [1.022, 3.6, 14.508], [9.317, 6.374, 13.851], [3.335, 6.631, 19.884], [8.596, 5.788, 17.429], [5.159, 3.517, 17.626], [6.274, 6.224, 13.808], [6.995, 9.032, 12.351], [4.314, 0.243, 11.666], [9.937, 8.728, 15.672], [0.26, 7.917, 18.514], [7.158, 1.261, 19.93], [3.794, 7.795, 18.638], [9.028, 9.786, 14.713], [5.669, 5.511, 15.269], [5.071, 7.413, 13.239], [2.332, 10.034, 16.627], [9.189, 4.917, 14.797], [7.777, 7.164, 13.734], [7.534, 3.879, 19.426]]}, "run_times": ["melt and quench of 2 cells with the learned potential PET-MAD, 64 runs (163 atoms): 3,071 to 5,896 s each on 4 vCPUs (AMD EPYC, Intel Xeon).", "r²SCAN relaxation, 128 runs (163 atoms): 116 to 960 s each on 16 vCPUs (AMD EPYC, Intel Xeon).", "HSE06 single point, 4 runs (163 atoms): 497 to 855 s each on 16 vCPUs (AMD EPYC, Intel Xeon)."]}